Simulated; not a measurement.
{"formula": "HfVRhAl", "space_group": "F-43m", "property": "effective masses", "method": {"name": "r²SCAN without spin–orbit coupling or phonons, as the bare bands' conductivity masses, averaged over each edge's carriers at 300 K", "program": "The DFT code and BoltzTraP2 26.3.1", "known_error": "We have no test on magnets, whose masses depend strongly on the functional."}, "notes": ["The distance to the next band is the least at one k-point, among the states within 0.1 eV of the edge.", "A density-of-states mass is that of one band with both spins which would hold as many carriers.", "Spin–orbit coupling splits a degenerate valence top, and in our tests on nine cubic crystals made the holes' density-of-states mass 1.8 times lighter.", "The moments are held in their order, which a real crystal may have lost at 300 K. Another order, even of nearly the same energy, can halve or double a heavy mass.", "The remaining notes are on the crystal's structure and ground state.", "In an intermetallic compound, boride, carbide or silicide of a transition metal, the gap in r²SCAN can be too wide as well as too narrow.", "r²SCAN can choose the wrong magnetic order, or give one to a crystal that really has none."], "caution": "Some of these results are doubtful; see the notes after them.", "structure": {"cell": {"a": 6.327}, "sites": [["Hf", "4a", 0, 0, 0], ["V", "4c", 0.25, 0.25, 0.25], ["Rh", "4d", 0.75, 0.75, 0.75], ["Al", "4b", 0.5, 0.5, 0.5]], "relaxed_in": "r²SCAN", "starting_structure": "a calculated one from the Alexandria database"}, "values": {"electron_mass_mₑ": 1.1, "electron_density_of_states_mass_mₑ": 1.4, "effective_density_of_conduction_states_at_300_K_per_cm3": 4e+19, "conduction_bottom_at": "X", "distance_to_the_next_conduction_band_of_its_spin_eV": 0.22, "distance_to_the_conduction_bottom_of_the_other_spin_eV": 0.24, "hole_mass_mₑ": 0.43, "hole_density_of_states_mass_mₑ": 0.56, "effective_density_of_valence_states_at_300_K_per_cm3": 1.1e+19, "valence_top_at": "Γ", "distance_to_the_next_valence_band_of_its_spin_eV": 0.0, "distance_to_the_valence_top_of_the_other_spin_eV": 0.44}, "ground_state": {"method": "r²SCAN", "program": "dft", "energy_above_hull_meV_per_atom": 0, "magnetic_order": "ferromagnetic"}, "notes_on_the_results": {"notes": ["Three bands of one spin meet at the valence top, to within 5 meV.", "The gap of these bands, 0.54 eV, is well under HSE06's, 1.19, but HSE06 can overstate the gaps of such compounds, so either may be the nearer.", "The real crystal may be a metal, without these band edges."]}, "run_times": {"this_property": ["r²SCAN single point with band energies, 6 runs (4 atoms, 9×9×9 k-mesh, spin-polarised): from 9 s (bands at 33 k-points) to 38 s (bands at 320 k-points) on 4 vCPUs (AMD EPYC), summing to 2.1 min.", "BoltzTraP2, band interpolation and Boltzmann transport (4 atoms, 11 bands, 424 irreducible k-points): 44 s on 4 vCPUs (AMD EPYC).", "Together these used 11 vCPU-minutes."]}}